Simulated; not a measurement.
{"formula": "Rb2AgAmBr6", "space_group": "C2/m", "property": "relaxed structure and formation energy", "method": {"name": "r²SCAN+rVV10", "program": "dft", "known_error": "On compounds of Pa to Cm in our tests, with or without rVV10, it missed over 50 measured formation enthalpies by 0.07 to 0.08 eV per atom and 147 volumes by 2.2% on average."}, "notes": ["DFT took every step of the relaxation. No distortion of lower symmetry was looked for, except any that an order of spins or orbitals brings, so the crystal may be unstable against one.", "The values with spin–orbit coupling rest on a further run, with no atom moved and the spins started along c. All the others leave it out. With Pa to Cm we haven't tested the coupling's effect on the formation energy against measurement, and it can differ much between functionals and between programs.", "The hull is built from a list of measured and predicted phases of these elements, in the same method. Most of those were relaxed by a learned potential and then loosely by DFT, which in a few left the potential's cell as it was.", "In our tests the cohesive energies of 22 transition metals missed by 0.4 eV per atom on average, and a compound carries its elements' errors in proportion.", "In our tests the cohesive energies of Th to Cm missed by up to 1 eV per atom.", "The density takes Am's mass number as 243.", "A label such as Br1 counts that element's sites, in the structure's order.", "Nearly all the compounds of Am from which the hull is built are copies of like elements' compounds, so a missing competing phase is likelier than usual.", "A partly filled 5f shell has several states in r²SCAN, and a calculation can end in one that is up to 0.1 eV per atom above the lowest, with another gap and another ranking of the magnetic orders. An order of the 5f electrons can distort a crystal far more here than it really does: in our tests it strained a cubic one by 3.5%. In our tests against measurement, r²SCAN bound trivalent americium too weakly, by about 0.8 eV for each Am atom, and tetravalent by 0.4. So it can make americium divalent where it really isn't.", "The moments on americium are the spins alone, without the orbital moment. In trivalent americium, the usual kind, the orbital moment cancels the spin, so americium may really have no moment.", "Americium has no stable isotope, so this crystal is radioactive.", "Its two gaps alone don't show whether spin–orbit coupling has inverted the bands.", "r²SCAN+rVV10 can choose the wrong magnetic order, or give one to a crystal that really has none."], "caution": "Some of these results are doubtful; see the notes after them.", "values": {"formation_energy_eV_per_atom": -1.631, "energy_above_hull_meV_per_atom": 42, "cohesive_energy_eV_per_atom": 3.27, "band_gap_eV": 0.21, "gap_is_direct": false, "least_direct_gap_eV": 0.26, "density_g_per_cm3": 4.86, "volume_Å3_per_atom": 34.21, "magnetic_order": "ferromagnetic", "kind_of_order_is_decided_in_this_method": false, "net_moment_μB_per_formula_unit": 6.0, "formation_energy_with_spin_orbit_eV_per_atom": -1.636, "band_gap_with_spin_orbit_eV": 0.18, "dimensions_of_bonding": 3, "is_polar": false, "nearest_neighbours_Å": {"Ag–Br": 2.79, "Am–Br": 2.83, "Rb–Br": 3.38}, "neighbours": {"Rb": "9 Br (5 at 3.38 to 3.54 and 4 at 4.00 to 4.23 Å) [2 more Br at 4.37 Å]", "Ag": "6 Br (2 at 2.79 and 4 at 2.84 Å) [AgBr₆ octahedron, angles 85 to 95°]", "Am": "6 Br (2 at 2.83 and 4 at 2.86 Å) [AmBr₆ octahedron]", "Br1": "1 Ag at 2.79 Å, 1 Am at 2.83 Å and 3 Rb (1 at 3.38 and 2 at 4.00 Å)", "Br2": "1 Ag at 2.84 Å, 1 Am at 2.86 Å and 3 Rb (2 at 3.54 and 1 at 4.23 Å)"}, "lowest_mixture_of_other_formulas": [{"formula": "Rb2AmBr5", "space_group": "Pnma", "share_of_atoms": 0.8, "formation_energy_eV_per_atom": -1.982, "structure_is_by_analogy": true}, {"formula": "AgBr", "space_group": "Fm-3m", "share_of_atoms": 0.2, "formation_energy_eV_per_atom": -0.436, "structure_is_from": "the Materials Project"}], "energy_above_that_mixture_meV_per_atom": 42}, "structure": {"cell": {"a": 13.36, "b": 7.833, "c": 8.035, "beta": 125.54}, "sites": [["Rb", "4i", 0.2492, 0, 0.7393], ["Ag", "2a", 0, 0, 0], ["Am", "2d", 0, 0.5, 0.5], ["Br", "4i", 0.2493, 0, 0.1604], ["Br", "8j", 0.045, 0.2451, 0.2966]], "relaxed_in": "r²SCAN+rVV10", "before_relaxation": {"source": "a guess, made by putting other elements into another crystal's structure, with its cell estimated from like compounds, by learned potentials and a fit to DFT's volumes", "space_group": "Fm-3m", "cell": {"a": 11.362}, "sites": [["Rb", "8c", 0.25, 0.25, 0.25], ["Ag", "4a", 0, 0, 0], ["Am", "4b", 0.5, 0.5, 0.5], ["Br", "24e", 0.2495, 0, 0]]}}, "notes_on_the_results": {"notes": ["The crystal's relaxation began in space group Fm-3m with 10 atoms in the primitive cell, and didn't keep that symmetry.", "Through its 6 Br, Ag shares corners with 6 Am. Through its 6 Br, Am shares corners with 6 Ag. That count leaves out Rb.", "The formation energy is relative to bcc Rb, fcc Ag, double hcp Am (antiferromagnetic in r²SCAN+rVV10, unlike the real metal) and solid Br₂.", "Another structure of this formula, one built by analogy with a form of Rb₂AgNdBr₆, in space group Fm-3m, lies 21 meV per atom above the crystal.", "The magnetic order is undecided, since an order that lay near or below parallel spins in rougher runs has no final run on this structure.", "The band gap is indirect, from the zone-boundary point k = (1, 0, −0.5) to the zone-boundary point k = (1, 0, 0). Both edges of the gap belong to the majority spin. The least direct gap within one spin lies at a point near k = (0.66, 0, −0.5). r²SCAN puts the filled 5f levels of americium too high and the empty ones too low, so the real gap may be much wider than r²SCAN's, as it was by 1.5 to 2 eV in our tests of three dioxides. Here k is in the reciprocal axes of the conventional cell."]}, "run_times": {"relaxation_and_ground_state": ["r²SCAN+rVV10 single point, 6 runs (10 atoms, spin-polarised): from 37 s (4×4×4 k-mesh, light settings) to 95 s (3×3×3 k-mesh) on 4 vCPUs (Intel Xeon), summing to 5.6 min.", "r²SCAN+rVV10 single point, 6 runs (spin-polarised): from 27 s (20 atoms, 32 k-points, light settings) to 4.5 min (40 atoms, 36 k-points) on 16 vCPUs (Intel Xeon), summing to 11 min.", "r²SCAN+rVV10 relaxation, 8 runs (spin-polarised): from 42 s (10 atoms, 5×5×5 k-mesh, 2 steps) to 34 min (40 atoms, 16 k-points, 25 steps) on 16 vCPUs (Intel Xeon), summing to 59 min.", "r²SCAN+rVV10 single point with band energies, 4 runs (10 atoms, spin-polarised): from 67 s (45 k-points, bands at 16 k-points) to 1.8 min (5×5×5 k-mesh, bands at 138 k-points) on 16 vCPUs (Intel Xeon), summing to 5.6 min.", "r²SCAN+rVV10+SOC single point with band energies, 2 runs (10 atoms, 45 k-points): 2.8 min (bands at 16 k-points) and 11 min (with a search for the band edges over many further k-points) on 16 vCPUs (Intel Xeon).", "Together these used 24 vCPU-hours."]}}